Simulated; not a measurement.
{"formula": "NbFeP", "space_group": "Pnma", "property": "vacancy", "of": {"defect": "Fe vacancy", "charge": 0}, "method": {"name": "r²SCAN supercell, relaxed in a fixed cell", "program": "dft", "known_error": "In 25 pure metals the vacancy's energy was 0.3 eV from the measured one on average and up to 1.1 eV off; no alloy or metallic compound was checked, and of magnetic compounds only two oxides, whose O vacancies were 0.3 and 0.9 eV too high."}, "notes": ["It is in a supercell of 72 atoms that repeats every 9.9 Å.", "In the compound the chemical potential of Fe is at most its element's, and wherever it is lower, the vacancy costs less by as much."], "values": {"formation_energy_with_its_atom_put_in_its_element_eV": 1.04, "the_same_with_no_atom_moved_eV": 1.22, "element_as": "ferromagnetic bcc Fe (space group Im-3m)", "change_of_net_moment_muB": 0.0}, "structure": {"cell": {"a": 6.12, "b": 3.577, "c": 6.892}, "sites": [["Nb", "4c", 0.0201, 0.25, 0.1774], ["Fe", "4c", 0.1407, 0.25, 0.5628], ["P", "4c", 0.2792, 0.25, 0.8828]], "relaxed_in": "r²SCAN", "starting_structure": "a calculated one from the Materials Project"}, "ground_state": {"method": "r²SCAN", "program": "dft", "energy_above_hull_meV_per_atom": 0, "magnetic_order": "none"}, "notes_on_the_results": {"notes": ["Relaxing moves the nearest atoms: 4 P by between 0.06 Å inwards and 0.04 Å outwards; 2 Fe by 0.04 Å outwards.", "A learned potential (PET-OMat) gave DFT its first guess, and found no other low minimum by pushing the atoms around this vacancy."]}, "run_times": {"this_property": ["The learned potential PET-OMat, relaxations of a supercell with a vacancy (71 atoms, 1 defect position): 47 s on 16 vCPUs (AMD EPYC).", "r²SCAN relaxation in a fixed cell, 2 runs (18 k-points): 66 s (72 atoms, 4 steps) and 70 s (71 atoms, 6 steps) on 16 vCPUs (AMD EPYC).", "r²SCAN single point, 5 runs: from 13 s (12 atoms, 960 k-points) to 5.8 min (71 atoms, 18 k-points, spin-polarised) on 16 vCPUs (AMD EPYC), summing to 18 min.", "r²SCAN single point (12 atoms, 108 k-points): 20 s on 4 vCPUs (AMD EPYC).", "Together these used 5.5 vCPU-hours.", "Its runs, timed or not, include those on the perfect crystal, but not any shared ones behind its element's energy."]}}